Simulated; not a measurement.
{"formula": "Mn2Rh3Sb", "space_group": "P-3m1", "property": "magnetic moments under pressure", "method": {"name": "r²SCAN, from cells of slightly less and more volume with the shape and atoms relaxed, at 0 K", "program": "dft", "known_error": "In our tests of r²SCAN on three strongly magnetic metals, the net moment's fall with pressure was within 12% of the measured one in two of them, but three times too small in YFe₂, and in 29 crystals whose d ln m/d ln V was 1 or more, another meta-GGA found no magnetic order in half, and typically differed by a factor of two in the rest."}, "notes": ["r²SCAN can give V, Cr or Mn moments that are too large, or that the real metal lacks, and may then make it far too soft. In one test, on ten metals in which a third or more of the atoms were of those elements and had at least 1 μB, three bulk moduli were 24 to 43% below the measured ones, and the rest within 18%.", "The values leave out spin–orbit coupling.", "The remaining notes are on the crystal's structure and ground state.", "The magnetic orders were compared without spin–orbit coupling, which is strong on Rh, and can change which is lowest.", "r²SCAN can give a metal moments that are too large, or that the real one lacks, and can choose the wrong order.", "r²SCAN's large moments on Mn made several metals' volumes over 5% too large in our tests."], "structure": {"cell": {"a": 4.384, "c": 5.401}, "sites": [["Mn", "2d", "1/3", "2/3", 0.156], ["Rh", "1a", 0, 0, 0], ["Rh", "2d", "1/3", "2/3", 0.6674], ["Sb", "1b", 0, 0, 0.5]], "relaxed_in": "r²SCAN", "starting_structure": "a guess, made by putting other elements into another crystal's structure, and relaxing or resizing it with learned potentials"}, "values": {"log_moment_slope_with_log_volume": 0.12, "hydrostatic_bulk_modulus_GPa": 186}, "ground_state": {"method": "r²SCAN", "program": "dft", "energy_above_hull_meV_per_atom": 3, "magnetic_order": "ferromagnetic"}, "notes_on_the_results": {"notes": ["With 2% less and more volume (steps of 0.02 in ln V), and the shape and atoms relaxed, in the same magnetic order, the pressure changes by +3.90 and −3.52 GPa, which is a bulk modulus of 186 GPa. Each 1% of volume changes a by 0.33% and c by 0.34%.", "The integral of the spin density's size, which is 1.74 μB per atom, changes by −0.24% when squeezed and by +0.24% when stretched, so d ln m/d ln V is 0.12. The net moment changes by −0.003 and +0.003 μB per formula unit."]}, "run_times": {"this_property": ["r²SCAN relaxation in a fixed cell, 5 runs (6 atoms, 972 k-points, spin-polarised): from 13 s (1 step) to 26 s (3 steps) on 16 vCPUs (Intel Xeon), summing to 82 s."]}}